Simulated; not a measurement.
{"formula": "LaGaO3", "space_group": "Pnma", "property": "the gap and the moments in a hybrid functional", "method": {"name": "a hybrid functional, starting from the crystal as relaxed in r²SCAN", "program": "dft", "settings": {"hybrid": "B3LYP"}, "run_in": "B3LYP", "as_run": ["The DFT code calculated the crystal as relaxed in r²SCAN, with no atom moved, in B3LYP, which has 20% exact exchange at every range, with parameters fitted to molecules."], "in_general": "Bands and any moments are made self-consistent in the hybrid from the ground state's magnetic order, with atoms held and without spin–orbit coupling. The less a crystal screens, the more exact exchange it needs. In our tests against 125 nonmagnetic solids' measured gaps, HSE06 was mostly nearer where PBE0 gave under 5 eV, which averaged 0.5 too wide. PBE0 was nearer above. Beyond 6.5 eV both fell short. The DFT code gives the levels and the moments, and our own scripts find the band edges among them."}, "notes": ["The DFT code calculated the crystal as relaxed in r²SCAN, with no atom moved, in B3LYP, which has 20% exact exchange at every range, with parameters fitted to molecules."], "values": {"band_gap_by_B3LYP_in_eV": 5.7}, "structure": {"cell": {"a": 5.501, "b": 7.782, "c": 5.522}, "sites": [["La", "4c", 0.0203, 0.25, 0.4947], ["Ga", "4a", 0, 0, 0], ["O", "4c", -0.0086, 0.25, 0.9307], ["O", "8d", 0.2261, 0.5371, 0.7267]], "relaxed_in": "r²SCAN", "starting_structure": "a measured one from the Crystallography Open Database"}, "notes_on_the_results": {"notes": ["Band gap (B3LYP): 5.70 eV, indirect, from the zone-boundary point k = (0.5, 0, 0.5) to Γ. The least direct gap is 5.78 eV, at Γ. r²SCAN's own gap is 4.39 eV, and its least direct gap is 4.51 eV. Here k is in the reciprocal axes of the conventional cell."]}, "run_times": {"this_calculation": ["B3LYP single point with band energies (20 atoms, 24 k-points, bands at 5 k-points): 68 s on 16 vCPUs (AMD EPYC)."]}}